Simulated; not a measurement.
{"material": "monolayer PdS₂ on RuAl(110)", "family": "contacts to monolayer semiconductors", "design": {"channel": "PdS2", "contact": "RuAl", "face": null}, "system": "monolayer PdS₂ on RuAl(110)", "channel": "PdS₂", "contact": "RuAl", "contact_structure": "B2", "contact_face": "(110)", "method": "One unstrained sheet on a slab of the contact, relaxed in r²SCAN+rVV10 by our DFT code, with 0.1 eV of Gaussian smearing, from a structure that the learned potential PET-MAD had chosen and relaxed. The free sheet's HSE06 band edges, with spin–orbit shifts from r²SCAN in VASP, are placed by the electrostatic potential at the sheet's innermost atoms. The values are the cells' weighted mean.", "check_against_measurements": {"summary": "Against published spectra of 18 monolayers on clean conductors (such as those of Bruix et al.), hole barriers were 0.20 eV off (root mean square, and 0.64 at worst), and the change from one channel to another 0.13 eV off, while three monolayer transistors' electron barriers (Xing et al. and Liu et al.) were 0.16 to 0.63 eV under the calculated ones. The change from one contact to another is much less sure: in those spectra it was 0.23 eV off, no better than predicting no change (0.20), and in devices, mostly of thicker flakes that were calculated as one sheet, it was 0.34 eV off against 0.42, a gain that rests on one laboratory's series, with only 5 of 14 large calculated changes measured at half their size or more. One more measured contact gave no result, as its relaxation didn't settle. A later comparison, with one spectrum each of MoSSe, WSSe, PtTe₂, phosphorene, arsenene and PbI₂ (such as that of Sakano et al.), was worse: their hole barriers were 0.38 eV off (0.73 for phosphorene), and a change of channel 0.41 eV, against 0.73 for predicting none. Beyond those, only the dichalcogenides of Mo and W, PtSe₂, InSe and GaSe were compared. The other properties, the metallic compounds and most of the other contacts weren't.", "properties": {"electron barrier": {"bar": "missed, with an error of 0.23 eV in a change of contact in spectra, against 0.20 for predicting no change, though it met the bar in devices and, over all the spectra, for a change of channel", "least_change_taken_as_resolved": "0.45 eV"}, "hole barrier": {"bar": "missed, with an error of 0.23 eV in a change of contact in spectra, against 0.20 for predicting no change, though it met the bar in devices and, over all the spectra, for a change of channel", "least_change_taken_as_resolved": "0.45 eV"}}, "failed": {"a barrier's change between two contacts, against spectra": "an error in a change of 0.23 eV, against a bar of 0.40 and 0.20 for predicting no change, though it beat that against devices"}}, "limits": "This is an ideal, clean and static contact to an undoped sheet, unlike a metal that is evaporated straight onto one. The free sheet's edges are moved rigidly, which leaves out the contact's screening of the gap and the mixing of their states. Barriers read from transistors can be far lower. Only pure Fe, Co and Ni have spin, and no charge density wave is looked for, though a contact's free top layer can relax into one. The sheet can shift one thin slab's work function by up to about 0.3 eV.", "caution": "Some of these results are doubtful; see the notes after them.", "definitions": "The electron barrier is the sheet's conduction edge less the Fermi level, and the hole barrier the Fermi level less its valence edge. The spacing is between the two facing planes of atoms. The work of separation parts the two without letting either relax.", "free_sheet": {"structure": "pentagonal", "lattice_A": [5.407, 5.526], "ionisation_energy_eV": 6.224, "electron_affinity_eV": 3.987}, "values": {"electron_barrier_eV": 0.81, "hole_barrier_eV": 1.427, "work_function_of_slab_underside_eV": 4.827, "vacuum_level_change_on_adding_sheet_eV": 0.564, "rigid_work_of_separation_J_per_m2": 2.72, "spacing_between_outer_planes_A": 2.039}, "cells": [{"contact_thickness": "5 planes", "contact_strains": [0.0188, -0.0245], "area_A2": 149.4, "weight": 0.5, "values": {"electron_barrier_eV": 0.814, "hole_barrier_eV": 1.423, "work_function_of_slab_underside_eV": 4.829, "vacuum_level_change_on_adding_sheet_eV": 0.559, "rigid_work_of_separation_J_per_m2": 2.718, "spacing_between_outer_planes_A": 2.04}, "largest_force_eV_per_A": 0.026, "structure_from_learned_potential": {"cell_A": [[-10.814, 5.526, 0.0], [-5.407, -11.052, 0.0], [0.0, 0.0, 26.757]], "symbols": ["S", "S", "Pd", "Pd", "S", "S", "S", "S", "Pd", "Pd", "S", "S", "S", "S", "Pd", "Pd", "S", "S", "S", "S", "Pd", "Pd", "S", "S", "S", "S", "Pd", "Pd", "S", "S", "Ru", "Ru", "Ru", "Ru", "Ru", "Ru", "Ru", "Ru", "Ru", "Ru", "Ru", "Ru", "Al", "Al", "Al", "Al", "Al", "Al", "Al", "Al", "Al", "Al", "Al", "Al", "Ru", "Ru", "Ru", "Ru", "Ru", "Ru", "Ru", "Ru", "Ru", "Ru", "Ru", "Ru", "Al", "Al", "Al", "Al", "Al", "Al", "Al", "Al", "Al", "Al", "Al", "Al", "Ru", "Ru", "Ru", "Ru", "Ru", "Ru", "Ru", "Ru", "Ru", "Ru", "Ru", "Ru", "Al", "Al", "Al", "Al", "Al", "Al", "Al", "Al", "Al", "Al", "Al", "Al", "Ru", "Ru", "Ru", "Ru", "Ru", "Ru", "Ru", "Ru", "Ru", "Ru", "Ru", "Ru", "Al", "Al", "Al", "Al", "Al", "Al", "Al", "Al", "Al", "Al", "Al", "Al", "Ru", "Ru", "Ru", "Ru", "Ru", "Ru", "Ru", "Ru", "Ru", "Ru", "Ru", "Ru", "Al", "Al", "Al", "Al", "Al", "Al", "Al", "Al", "Al", "Al", "Al", "Al"], "positions_A": [[-20.793, -9.096, 19.261], [-19.682, -6.498, 17.688], [-18.935, -8.57, 18.011], [-16.011, -5.737, 18.419], [-17.581, -4.69, 17.119], [-16.544, -7.838, 17.54], [-20.984, -3.76, 17.767], [-19.566, -0.92, 19.052], [-18.865, -2.886, 18.078], [-16.097, -0.128, 18.646], [-18.307, 0.343, 17.87], [-16.67, -2.238, 18.016], [-15.896, -9.24, 19.054], [-14.382, -6.706, 19.757], [-13.723, -8.596, 18.567], [-10.848, -5.74, 18.281], [-12.992, -5.105, 17.492], [-11.693, -7.762, 17.712], [-15.582, -3.624, 19.272], [-13.953, -0.791, 19.08], [-13.637, -2.955, 18.23], [-10.888, -0.245, 17.968], [-13.071, 0.262, 17.337], [-11.635, -2.436, 17.262], [-10.333, -3.751, 19.321], [-8.904, -0.956, 18.994], [-8.354, -3.086, 18.348], [-5.686, -0.349, 17.735], [-7.914, 0.356, 17.644], [-6.455, -2.464, 17.232], [-9.966, 2.838, 15.566], [-13.063, -1.377, 15.662], [-8.969, 0.063, 15.616], [-4.976, 1.414, 15.501], [-12.131, -4.054, 15.558], [-8.056, -2.758, 15.515], [-4.063, -1.393, 15.548], [-0.014, -0.005, 15.494], [-11.286, -6.928, 15.604], [-7.241, -5.535, 15.59], [-3.147, -4.211, 15.524], [-6.269, -8.309, 15.785], [-1.645, -2.111, 15.333], [-4.765, -6.23, 15.393], [-11.398, 0.72, 15.333], [-7.481, 2.116, 15.333], [-14.657, -3.443, 15.374], [-10.428, -2.024, 15.309], [-6.553, -0.675, 15.307], [-2.633, 0.64, 15.269], [-13.752, -6.182, 15.419], [-9.679, -4.849, 15.395], [-5.585, -3.534, 15.355], [-8.78, -7.579, 15.392], [-11.94, 2.072, 13.331], [-4.28, -7.598, 13.331], [-11.039, -0.691, 13.331], [-6.984, 0.691, 13.331], [-14.193, -4.835, 13.331], [-10.138, -3.454, 13.331], [-6.083, -2.072, 13.331], [-2.028, -0.691, 13.331], [-7.885, 3.454, 13.331], [-9.237, -6.217, 13.331], [-5.182, -4.835, 13.331], [-8.336, -8.98, 13.331], [-3.605, -2.763, 13.352], [-6.759, -6.908, 13.352], [-2.704, -5.526, 13.352], [-9.462, 1.382, 13.352], [-5.858, -9.671, 13.352], [-12.616, -2.763, 13.352], [-8.561, -1.382, 13.352], [-4.506, 0.0, 13.352], [-10.363, 4.145, 13.352], [-11.715, -5.526, 13.352], [-7.66, -4.145, 13.352], [-5.407, 2.763, 13.352], [-3.154, -4.145, 11.216], [-6.308, -8.289, 11.216], [-13.067, -1.382, 11.216], [-9.012, 0.0, 11.216], [0.0, 0.0, 11.216], [-12.166, -4.145, 11.216], [-8.11, -2.763, 11.216], [-4.055, -1.382, 11.216], [-9.913, 2.763, 11.216], [-11.265, -6.908, 11.216], [-7.209, -5.526, 11.216], [-4.956, 1.382, 11.216], [-5.632, -3.454, 11.217], [-8.786, -7.598, 11.217], [-4.731, -6.217, 11.217], [-11.49, 0.691, 11.217], [-2.478, 0.691, 11.217], [-14.644, -3.454, 11.217], [-10.589, -2.072, 11.217], [-6.533, -0.691, 11.217], [-1.577, -2.072, 11.217], [-13.743, -6.217, 11.217], [-9.688, -4.835, 11.217], [-7.435, 2.072, 11.217], [-5.182, -4.835, 9.11], [-8.336, -8.98, 9.11], [-4.28, -7.598, 9.11], [-11.039, -0.691, 9.11], [-2.028, -0.691, 9.11], [-14.193, -4.835, 9.11], [-10.138, -3.454, 9.11], [-6.083, -2.072, 9.11], [-11.94, 2.072, 9.11], [-7.885, 3.454, 9.11], [-9.237, -6.217, 9.11], [-6.984, 0.691, 9.11], [-7.66, -4.145, 9.095], [-5.407, 2.763, 9.095], [-6.759, -6.908, 9.095], [-2.704, -5.526, 9.095], [-4.506, 0.0, 9.095], [-5.858, -9.671, 9.095], [-12.616, -2.763, 9.095], [-8.561, -1.382, 9.095], [-3.605, -2.763, 9.095], [-10.363, 4.145, 9.095], [-11.715, -5.526, 9.095], [-9.462, 1.382, 9.095], [-7.209, -5.526, 7.0], [-4.956, 1.382, 7.0], [-6.308, -8.289, 7.0], [-13.067, -1.382, 7.0], [-4.055, -1.382, 7.0], [0.0, 0.0, 7.0], [-12.166, -4.145, 7.0], [-8.11, -2.763, 7.0], [-3.154, -4.145, 7.0], [-9.913, 2.763, 7.0], [-11.265, -6.908, 7.0], [-9.012, 0.0, 7.0], [-9.688, -4.835, 7.007], [-7.435, 2.072, 7.007], [-8.786, -7.598, 7.007], [-4.731, -6.217, 7.007], [-6.533, -0.691, 7.007], [-2.478, 0.691, 7.007], [-14.644, -3.454, 7.007], [-10.589, -2.072, 7.007], [-5.632, -3.454, 7.007], [-1.577, -2.072, 7.007], [-13.743, -6.217, 7.007], [-11.49, 0.691, 7.007]]}, "structure_after_dft": {"cell_A": [[-10.814, 5.526, 0.0], [-5.407, -11.052, 0.0], [0.0, 0.0, 26.757]], "symbols": ["S", "S", "Pd", "Pd", "S", "S", "S", "S", "Pd", "Pd", "S", "S", "S", "S", "Pd", "Pd", "S", "S", "S", "S", "Pd", "Pd", "S", "S", "S", "S", "Pd", "Pd", "S", "S", "Ru", "Ru", "Ru", "Ru", "Ru", "Ru", "Ru", "Ru", "Ru", "Ru", "Ru", "Ru", "Al", "Al", "Al", "Al", "Al", "Al", "Al", "Al", "Al", "Al", "Al", "Al", "Ru", "Ru", "Ru", "Ru", "Ru", "Ru", "Ru", "Ru", "Ru", "Ru", "Ru", "Ru", "Al", "Al", "Al", "Al", "Al", "Al", "Al", "Al", "Al", "Al", "Al", "Al", "Ru", "Ru", "Ru", "Ru", "Ru", "Ru", "Ru", "Ru", "Ru", "Ru", "Ru", "Ru", "Al", "Al", "Al", "Al", "Al", "Al", "Al", "Al", "Al", "Al", "Al", "Al", "Ru", "Ru", "Ru", "Ru", "Ru", "Ru", "Ru", "Ru", "Ru", "Ru", "Ru", "Ru", "Al", "Al", "Al", "Al", "Al", "Al", "Al", "Al", "Al", "Al", "Al", "Al", "Ru", "Ru", "Ru", "Ru", "Ru", "Ru", "Ru", "Ru", "Ru", "Ru", "Ru", "Ru", "Al", "Al", "Al", "Al", "Al", "Al", "Al", "Al", "Al", "Al", "Al", "Al"], "positions_A": [[-20.811, -9.07, 19.296], [-19.743, -6.446, 17.784], [-19.028, -8.548, 17.92], [-15.98, -5.718, 18.389], [-17.612, -4.692, 17.091], [-16.581, -7.813, 17.517], [-21.057, -3.73, 17.762], [-19.624, -0.889, 19.085], [-18.929, -2.828, 18.001], [-16.151, -0.082, 18.581], [-18.374, 0.376, 17.873], [-16.707, -2.192, 17.938], [-15.927, -9.187, 19.067], [-14.37, -6.682, 19.72], [-13.778, -8.562, 18.451], [-10.881, -5.698, 18.303], [-13.039, -5.076, 17.47], [-11.729, -7.695, 17.644], [-15.576, -3.568, 19.215], [-13.999, -0.775, 19.01], [-13.642, -2.921, 18.158], [-10.908, -0.167, 17.951], [-13.062, 0.291, 17.259], [-11.568, -2.393, 17.25], [-10.369, -3.751, 19.39], [-8.951, -0.929, 19.024], [-8.411, -3.06, 18.36], [-5.76, -0.342, 17.715], [-7.974, 0.36, 17.604], [-6.491, -2.462, 17.216], [-9.946, 2.834, 15.598], [-13.09, -1.414, 15.659], [-8.979, 0.044, 15.569], [-4.991, 1.44, 15.492], [-12.139, -4.071, 15.536], [-8.055, -2.739, 15.517], [-4.052, -1.407, 15.617], [-0.006, -0.01, 15.484], [-11.279, -6.91, 15.569], [-7.227, -5.53, 15.578], [-3.153, -4.204, 15.448], [-6.293, -8.308, 15.747], [-1.642, -2.114, 15.316], [-4.774, -6.222, 15.367], [-11.393, 0.742, 15.313], [-7.483, 2.11, 15.301], [-14.673, -3.45, 15.342], [-10.438, -2.045, 15.271], [-6.531, -0.665, 15.28], [-2.65, 0.629, 15.246], [-13.746, -6.176, 15.382], [-9.674, -4.843, 15.361], [-5.578, -3.536, 15.352], [-8.766, -7.559, 15.37], [-11.94, 2.072, 13.312], [-4.28, -7.598, 13.312], [-11.039, -0.691, 13.312], [-6.984, 0.691, 13.312], [-14.193, -4.835, 13.312], [-10.138, -3.454, 13.312], [-6.083, -2.072, 13.312], [-2.028, -0.691, 13.312], [-7.885, 3.454, 13.312], [-9.237, -6.217, 13.312], [-5.182, -4.835, 13.312], [-8.336, -8.98, 13.312], [-3.605, -2.763, 13.358], [-6.759, -6.908, 13.358], [-2.704, -5.526, 13.358], [-9.462, 1.382, 13.358], [-5.858, -9.671, 13.358], [-12.616, -2.763, 13.358], [-8.561, -1.382, 13.358], [-4.506, 0.0, 13.358], [-10.363, 4.145, 13.358], [-11.715, -5.526, 13.358], [-7.66, -4.145, 13.358], [-5.407, 2.763, 13.358], [-3.154, -4.145, 11.232], [-6.308, -8.289, 11.232], [-13.067, -1.382, 11.232], [-9.012, 0.0, 11.232], [0.0, 0.0, 11.232], [-12.166, -4.145, 11.232], [-8.11, -2.763, 11.232], [-4.055, -1.382, 11.232], [-9.913, 2.763, 11.232], [-11.265, -6.908, 11.232], [-7.209, -5.526, 11.232], [-4.956, 1.382, 11.232], [-5.632, -3.454, 11.202], [-8.786, -7.598, 11.202], [-4.731, -6.217, 11.202], [-11.49, 0.691, 11.202], [-2.478, 0.691, 11.202], [-14.644, -3.454, 11.202], [-10.589, -2.072, 11.202], [-6.533, -0.691, 11.202], [-1.577, -2.072, 11.202], [-13.743, -6.217, 11.202], [-9.688, -4.835, 11.202], [-7.435, 2.072, 11.202], [-5.182, -4.835, 9.106], [-8.336, -8.98, 9.106], [-4.28, -7.598, 9.106], [-11.039, -0.691, 9.106], [-2.028, -0.691, 9.106], [-14.193, -4.835, 9.106], [-10.138, -3.454, 9.106], [-6.083, -2.072, 9.106], [-11.94, 2.072, 9.106], [-7.885, 3.454, 9.106], [-9.237, -6.217, 9.106], [-6.984, 0.691, 9.106], [-7.66, -4.145, 9.13], [-5.407, 2.763, 9.13], [-6.759, -6.908, 9.13], [-2.704, -5.526, 9.13], [-4.506, 0.0, 9.13], [-5.858, -9.671, 9.13], [-12.616, -2.763, 9.13], [-8.561, -1.382, 9.13], [-3.605, -2.763, 9.13], [-10.363, 4.145, 9.13], [-11.715, -5.526, 9.13], [-9.462, 1.382, 9.13], [-7.209, -5.526, 7.018], [-4.956, 1.382, 7.018], [-6.308, -8.289, 7.018], [-13.067, -1.382, 7.018], [-4.055, -1.382, 7.018], [0.0, 0.0, 7.018], [-12.166, -4.145, 7.018], [-8.11, -2.763, 7.018], [-3.154, -4.145, 7.018], [-9.913, 2.763, 7.018], [-11.265, -6.908, 7.018], [-9.012, 0.0, 7.018], [-9.688, -4.835, 7.002], [-7.435, 2.072, 7.002], [-8.786, -7.598, 7.002], [-4.731, -6.217, 7.002], [-6.533, -0.691, 7.002], [-2.478, 0.691, 7.002], [-14.644, -3.454, 7.002], [-10.589, -2.072, 7.002], [-5.632, -3.454, 7.002], [-1.577, -2.072, 7.002], [-13.743, -6.217, 7.002], [-11.49, 0.691, 7.002]]}}, {"contact_thickness": "6 planes", "contact_strains": [0.0188, -0.0245], "area_A2": 149.4, "weight": 0.5, "values": {"electron_barrier_eV": 0.805, "hole_barrier_eV": 1.432, "work_function_of_slab_underside_eV": 4.824, "vacuum_level_change_on_adding_sheet_eV": 0.569, "rigid_work_of_separation_J_per_m2": 2.723, "spacing_between_outer_planes_A": 2.038}, "largest_force_eV_per_A": 0.03, "structure_from_learned_potential": {"cell_A": [[-10.814, 5.526, 0.0], [-5.407, -11.052, 0.0], [0.0, 0.0, 28.822]], "symbols": ["S", "S", "Pd", "Pd", "S", "S", "S", "S", "Pd", "Pd", "S", "S", "S", "S", "Pd", "Pd", "S", "S", "S", "S", "Pd", "Pd", "S", "S", "S", "S", "Pd", "Pd", "S", "S", "Ru", "Ru", "Ru", "Ru", "Ru", "Ru", "Ru", "Ru", "Ru", "Ru", "Ru", "Ru", "Al", "Al", "Al", "Al", "Al", "Al", "Al", "Al", "Al", "Al", "Al", "Al", "Ru", "Ru", "Ru", "Ru", "Ru", "Ru", "Ru", "Ru", "Ru", "Ru", "Ru", "Ru", "Al", "Al", "Al", "Al", "Al", "Al", "Al", "Al", "Al", "Al", "Al", "Al", "Ru", "Ru", "Ru", "Ru", "Ru", "Ru", "Ru", "Ru", "Ru", "Ru", "Ru", "Ru", "Al", "Al", "Al", "Al", "Al", "Al", "Al", "Al", "Al", "Al", "Al", "Al", "Ru", "Ru", "Ru", "Ru", "Ru", "Ru", "Ru", "Ru", "Ru", "Ru", "Ru", "Ru", "Al", "Al", "Al", "Al", "Al", "Al", "Al", "Al", "Al", "Al", "Al", "Al", "Ru", "Ru", "Ru", "Ru", "Ru", "Ru", "Ru", "Ru", "Ru", "Ru", "Ru", "Ru", "Al", "Al", "Al", "Al", "Al", "Al", "Al", "Al", "Al", "Al", "Al", "Al", "Ru", "Ru", "Ru", "Ru", "Ru", "Ru", "Ru", "Ru", "Ru", "Ru", "Ru", "Ru", "Al", "Al", "Al", "Al", "Al", "Al", "Al", "Al", "Al", "Al", "Al", "Al"], "positions_A": [[-20.643, -9.201, 21.549], [-19.695, -6.566, 19.822], [-18.909, -8.624, 20.154], [-16.046, -5.758, 20.515], [-17.648, -4.694, 19.248], [-16.549, -7.84, 19.608], [-20.982, -3.746, 19.916], [-19.559, -0.889, 21.198], [-18.875, -2.872, 20.243], [-16.053, -0.169, 20.852], [-18.248, 0.35, 20.049], [-16.678, -2.255, 20.158], [-15.893, -9.242, 21.131], [-14.39, -6.698, 21.822], [-13.717, -8.598, 20.674], [-10.818, -5.716, 20.371], [-12.975, -5.132, 19.573], [-11.677, -7.753, 19.846], [-15.578, -3.665, 21.362], [-13.92, -0.857, 21.215], [-13.648, -2.984, 20.286], [-10.875, -0.258, 20.09], [-13.061, 0.226, 19.451], [-11.622, -2.438, 19.386], [-10.288, -3.753, 21.455], [-8.889, -0.95, 21.138], [-8.307, -3.076, 20.505], [-5.679, -0.352, 19.858], [-7.903, 0.346, 19.77], [-6.408, -2.475, 19.387], [-9.953, 2.838, 17.662], [-13.066, -1.388, 17.779], [-8.959, 0.06, 17.744], [-4.981, 1.413, 17.64], [-12.118, -4.039, 17.673], [-8.032, -2.763, 17.665], [-4.068, -1.402, 17.646], [-0.033, -0.005, 17.641], [-11.289, -6.923, 17.731], [-7.237, -5.537, 17.743], [-3.142, -4.212, 17.652], [-6.288, -8.31, 17.926], [-1.65, -2.11, 17.449], [-4.771, -6.239, 17.522], [-11.385, 0.718, 17.458], [-7.479, 2.119, 17.459], [-14.674, -3.445, 17.502], [-10.405, -2.022, 17.44], [-6.547, -0.677, 17.434], [-2.645, 0.641, 17.385], [-13.76, -6.176, 17.528], [-9.663, -4.846, 17.532], [-5.579, -3.552, 17.49], [-8.79, -7.578, 17.522], [-11.94, 2.072, 15.456], [-4.28, -7.598, 15.456], [-11.039, -0.691, 15.456], [-6.984, 0.691, 15.456], [-14.193, -4.835, 15.456], [-10.138, -3.454, 15.456], [-6.083, -2.072, 15.456], [-2.028, -0.691, 15.456], [-7.885, 3.454, 15.456], [-9.237, -6.217, 15.456], [-5.182, -4.835, 15.456], [-8.336, -8.98, 15.456], [-3.605, -2.763, 15.485], [-6.759, -6.908, 15.485], [-2.704, -5.526, 15.485], [-9.462, 1.382, 15.485], [-5.858, -9.671, 15.485], [-12.616, -2.763, 15.485], [-8.561, -1.382, 15.485], [-4.506, 0.0, 15.485], [-10.363, 4.145, 15.485], [-11.715, -5.526, 15.485], [-7.66, -4.145, 15.485], [-5.407, 2.763, 15.485], [-3.154, -4.145, 13.357], [-6.308, -8.289, 13.357], [-13.067, -1.382, 13.357], [-9.012, 0.0, 13.357], [0.0, 0.0, 13.357], [-12.166, -4.145, 13.357], [-8.11, -2.763, 13.357], [-4.055, -1.382, 13.357], [-9.913, 2.763, 13.357], [-11.265, -6.908, 13.357], [-7.209, -5.526, 13.357], [-4.956, 1.382, 13.357], [-5.632, -3.454, 13.332], [-8.786, -7.598, 13.332], [-4.731, -6.217, 13.332], [-11.49, 0.691, 13.332], [-2.478, 0.691, 13.332], [-14.644, -3.454, 13.332], [-10.589, -2.072, 13.332], [-6.533, -0.691, 13.332], [-1.577, -2.072, 13.332], [-13.743, -6.217, 13.332], [-9.688, -4.835, 13.332], [-7.435, 2.072, 13.332], [-5.182, -4.835, 11.208], [-8.336, -8.98, 11.208], [-4.28, -7.598, 11.208], [-11.039, -0.691, 11.208], [-2.028, -0.691, 11.208], [-14.193, -4.835, 11.208], [-10.138, -3.454, 11.208], [-6.083, -2.072, 11.208], [-11.94, 2.072, 11.208], [-7.885, 3.454, 11.208], [-9.237, -6.217, 11.208], [-6.984, 0.691, 11.208], [-7.66, -4.145, 11.241], [-5.407, 2.763, 11.241], [-6.759, -6.908, 11.241], [-2.704, -5.526, 11.241], [-4.506, 0.0, 11.241], [-5.858, -9.671, 11.241], [-12.616, -2.763, 11.241], [-8.561, -1.382, 11.241], [-3.605, -2.763, 11.241], [-10.363, 4.145, 11.241], [-11.715, -5.526, 11.241], [-9.462, 1.382, 11.241], [-7.209, -5.526, 9.122], [-4.956, 1.382, 9.122], [-6.308, -8.289, 9.122], [-13.067, -1.382, 9.122], [-4.055, -1.382, 9.122], [0.0, 0.0, 9.122], [-12.166, -4.145, 9.122], [-8.11, -2.763, 9.122], [-3.154, -4.145, 9.122], [-9.913, 2.763, 9.122], [-11.265, -6.908, 9.122], [-9.012, 0.0, 9.122], [-9.688, -4.835, 9.089], [-7.435, 2.072, 9.089], [-8.786, -7.598, 9.089], [-4.731, -6.217, 9.089], [-6.533, -0.691, 9.089], [-2.478, 0.691, 9.089], [-14.644, -3.454, 9.089], [-10.589, -2.072, 9.089], [-5.632, -3.454, 9.089], [-1.577, -2.072, 9.089], [-13.743, -6.217, 9.089], [-11.49, 0.691, 9.089], [-9.237, -6.217, 7.0], [-6.984, 0.691, 7.0], [-8.336, -8.98, 7.0], [-4.28, -7.598, 7.0], [-6.083, -2.072, 7.0], [-2.028, -0.691, 7.0], [-14.193, -4.835, 7.0], [-10.138, -3.454, 7.0], [-5.182, -4.835, 7.0], [-11.94, 2.072, 7.0], [-7.885, 3.454, 7.0], [-11.039, -0.691, 7.0], [-11.715, -5.526, 7.016], [-9.462, 1.382, 7.016], [-5.407, 2.763, 7.016], [-6.759, -6.908, 7.016], [-8.561, -1.382, 7.016], [-4.506, 0.0, 7.016], [-5.858, -9.671, 7.016], [-12.616, -2.763, 7.016], [-7.66, -4.145, 7.016], [-3.605, -2.763, 7.016], [-10.363, 4.145, 7.016], [-2.704, -5.526, 7.016]]}, "structure_after_dft": {"cell_A": [[-10.814, 5.526, 0.0], [-5.407, -11.052, 0.0], [0.0, 0.0, 28.822]], "symbols": ["S", "S", "Pd", "Pd", "S", "S", "S", "S", "Pd", "Pd", "S", "S", "S", "S", "Pd", "Pd", "S", "S", "S", "S", "Pd", "Pd", "S", "S", "S", "S", "Pd", "Pd", "S", "S", "Ru", "Ru", "Ru", "Ru", "Ru", "Ru", "Ru", "Ru", "Ru", "Ru", "Ru", "Ru", "Al", "Al", "Al", "Al", "Al", "Al", "Al", "Al", "Al", "Al", "Al", "Al", "Ru", "Ru", "Ru", "Ru", "Ru", "Ru", "Ru", "Ru", "Ru", "Ru", "Ru", "Ru", "Al", "Al", "Al", "Al", "Al", "Al", "Al", "Al", "Al", "Al", "Al", "Al", "Ru", "Ru", "Ru", "Ru", "Ru", "Ru", "Ru", "Ru", "Ru", "Ru", "Ru", "Ru", "Al", "Al", "Al", "Al", "Al", "Al", "Al", "Al", "Al", "Al", "Al", "Al", "Ru", "Ru", "Ru", "Ru", "Ru", "Ru", "Ru", "Ru", "Ru", "Ru", "Ru", "Ru", "Al", "Al", "Al", "Al", "Al", "Al", "Al", "Al", "Al", "Al", "Al", "Al", "Ru", "Ru", "Ru", "Ru", "Ru", "Ru", "Ru", "Ru", "Ru", "Ru", "Ru", "Ru", "Al", "Al", "Al", "Al", "Al", "Al", "Al", "Al", "Al", "Al", "Al", "Al", "Ru", "Ru", "Ru", "Ru", "Ru", "Ru", "Ru", "Ru", "Ru", "Ru", "Ru", "Ru", "Al", "Al", "Al", "Al", "Al", "Al", "Al", "Al", "Al", "Al", "Al", "Al"], "positions_A": [[-20.819, -9.082, 21.419], [-19.741, -6.457, 19.898], [-19.027, -8.562, 20.053], [-15.976, -5.743, 20.514], [-17.598, -4.711, 19.211], [-16.569, -7.842, 19.642], [-21.077, -3.738, 19.924], [-19.625, -0.906, 21.205], [-18.935, -2.838, 20.095], [-16.157, -0.096, 20.714], [-18.376, 0.366, 20.006], [-16.71, -2.205, 20.059], [-15.927, -9.211, 21.201], [-14.386, -6.706, 21.867], [-13.774, -8.578, 20.602], [-10.881, -5.704, 20.436], [-13.042, -5.085, 19.604], [-11.739, -7.698, 19.776], [-15.591, -3.585, 21.346], [-14.005, -0.787, 21.143], [-13.657, -2.935, 20.293], [-10.902, -0.183, 20.068], [-13.064, 0.281, 19.388], [-11.585, -2.416, 19.377], [-10.354, -3.769, 21.546], [-8.949, -0.941, 21.15], [-8.415, -3.07, 20.484], [-5.76, -0.351, 19.835], [-7.971, 0.351, 19.736], [-6.495, -2.469, 19.344], [-9.948, 2.834, 17.7], [-13.088, -1.413, 17.78], [-8.978, 0.044, 17.703], [-4.984, 1.446, 17.633], [-12.137, -4.072, 17.668], [-8.052, -2.74, 17.634], [-4.054, -1.406, 17.728], [-0.001, -0.011, 17.602], [-11.282, -6.914, 17.692], [-7.227, -5.532, 17.709], [-3.153, -4.206, 17.58], [-6.291, -8.306, 17.87], [-1.646, -2.115, 17.455], [-4.773, -6.222, 17.505], [-11.393, 0.74, 17.449], [-7.487, 2.11, 17.438], [-14.669, -3.451, 17.48], [-10.435, -2.042, 17.408], [-6.53, -0.664, 17.415], [-2.652, 0.63, 17.382], [-13.746, -6.176, 17.518], [-9.675, -4.844, 17.496], [-5.575, -3.538, 17.492], [-8.765, -7.555, 17.502], [-11.94, 2.072, 15.451], [-4.28, -7.598, 15.451], [-11.039, -0.691, 15.451], [-6.984, 0.691, 15.451], [-14.193, -4.835, 15.451], [-10.138, -3.454, 15.451], [-6.083, -2.072, 15.451], [-2.028, -0.691, 15.451], [-7.885, 3.454, 15.451], [-9.237, -6.217, 15.451], [-5.182, -4.835, 15.451], [-8.336, -8.98, 15.451], [-3.605, -2.763, 15.479], [-6.759, -6.908, 15.479], [-2.704, -5.526, 15.479], [-9.462, 1.382, 15.479], [-5.858, -9.671, 15.479], [-12.616, -2.763, 15.479], [-8.561, -1.382, 15.479], [-4.506, 0.0, 15.479], [-10.363, 4.145, 15.479], [-11.715, -5.526, 15.479], [-7.66, -4.145, 15.479], [-5.407, 2.763, 15.479], [-3.154, -4.145, 13.356], [-6.308, -8.289, 13.356], [-13.067, -1.382, 13.356], [-9.012, 0.0, 13.356], [0.0, 0.0, 13.356], [-12.166, -4.145, 13.356], [-8.11, -2.763, 13.356], [-4.055, -1.382, 13.356], [-9.913, 2.763, 13.356], [-11.265, -6.908, 13.356], [-7.209, -5.526, 13.356], [-4.956, 1.382, 13.356], [-5.632, -3.454, 13.343], [-8.786, -7.598, 13.343], [-4.731, -6.217, 13.343], [-11.49, 0.691, 13.343], [-2.478, 0.691, 13.343], [-14.644, -3.454, 13.343], [-10.589, -2.072, 13.343], [-6.533, -0.691, 13.343], [-1.577, -2.072, 13.343], [-13.743, -6.217, 13.343], [-9.688, -4.835, 13.343], [-7.435, 2.072, 13.343], [-5.182, -4.835, 11.231], [-8.336, -8.98, 11.231], [-4.28, -7.598, 11.231], [-11.039, -0.691, 11.231], [-2.028, -0.691, 11.231], [-14.193, -4.835, 11.231], [-10.138, -3.454, 11.231], [-6.083, -2.072, 11.231], [-11.94, 2.072, 11.231], [-7.885, 3.454, 11.231], [-9.237, -6.217, 11.231], [-6.984, 0.691, 11.231], [-7.66, -4.145, 11.237], [-5.407, 2.763, 11.237], [-6.759, -6.908, 11.237], [-2.704, -5.526, 11.237], [-4.506, 0.0, 11.237], [-5.858, -9.671, 11.237], [-12.616, -2.763, 11.237], [-8.561, -1.382, 11.237], [-3.605, -2.763, 11.237], [-10.363, 4.145, 11.237], [-11.715, -5.526, 11.237], [-9.462, 1.382, 11.237], [-7.209, -5.526, 9.128], [-4.956, 1.382, 9.128], [-6.308, -8.289, 9.128], [-13.067, -1.382, 9.128], [-4.055, -1.382, 9.128], [0.0, 0.0, 9.128], [-12.166, -4.145, 9.128], [-8.11, -2.763, 9.128], [-3.154, -4.145, 9.128], [-9.913, 2.763, 9.128], [-11.265, -6.908, 9.128], [-9.012, 0.0, 9.128], [-9.688, -4.835, 9.13], [-7.435, 2.072, 9.13], [-8.786, -7.598, 9.13], [-4.731, -6.217, 9.13], [-6.533, -0.691, 9.13], [-2.478, 0.691, 9.13], [-14.644, -3.454, 9.13], [-10.589, -2.072, 9.13], [-5.632, -3.454, 9.13], [-1.577, -2.072, 9.13], [-13.743, -6.217, 9.13], [-11.49, 0.691, 9.13], [-9.237, -6.217, 7.027], [-6.984, 0.691, 7.027], [-8.336, -8.98, 7.027], [-4.28, -7.598, 7.027], [-6.083, -2.072, 7.027], [-2.028, -0.691, 7.027], [-14.193, -4.835, 7.027], [-10.138, -3.454, 7.027], [-5.182, -4.835, 7.027], [-11.94, 2.072, 7.027], [-7.885, 3.454, 7.027], [-11.039, -0.691, 7.027], [-11.715, -5.526, 7.024], [-9.462, 1.382, 7.024], [-5.407, 2.763, 7.024], [-6.759, -6.908, 7.024], [-8.561, -1.382, 7.024], [-4.506, 0.0, 7.024], [-5.858, -9.671, 7.024], [-12.616, -2.763, 7.024], [-7.66, -4.145, 7.024], [-3.605, -2.763, 7.024], [-10.363, 4.145, 7.024], [-2.704, -5.526, 7.024]]}}], "notes_on_the_results": {"notes": ["in the first cell, the atoms of the sheet's lowest plane lie from 1.64 to 2.49 Å over the contact's top plane, and the barriers are means over places that differ by up to 0.41 eV", "in the second cell, the atoms of the sheet's lowest plane lie from 1.63 to 2.48 Å over the contact's top plane, and the barriers are means over places that differ by up to 0.43 eV", "a bond in the sheet has changed by over 10%, so the barriers only say where the free sheet's edges would lie"]}, "run_times": ["starting structure from the learned potential PET-MAD, 2 runs (150 to 174 atoms): 96 to 173 s each on 16 vCPUs (AMD EPYC, Intel Xeon).", "r²SCAN+rVV10 relaxation in our DFT code, 2 runs (150 to 174 atoms): 722 to 1,401 s each on 60 vCPUs (Intel Xeon).", "r²SCAN+rVV10 single point in our DFT code, 2 runs (150 to 174 atoms): 222 to 567 s each on 60 vCPUs (AMD EPYC, Intel Xeon).", "r²SCAN+rVV10 single points on the whole and its two parts in our DFT code, 2 runs (150 to 174 atoms): 283 to 357 s each on 60 vCPUs (AMD EPYC, Intel Xeon)."]}